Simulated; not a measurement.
{"formula": "LaAg2Zn4", "space_group": "I4/mmm", "property": "electric field gradients and quadrupole couplings", "method": {"name": "r²SCAN", "program": "dft", "known_error": "In our tests on 74 crystals, 83 quadrupole couplings of various elements lay typically 10% from the measured ones, and within 25% four times in five, though small ones can be far off."}, "notes": ["The gradients are for atoms at rest. Vzz is the tensor's principal value of largest size. A coupling is the size of eQVzz/h, for the isotope's tabulated quadrupole moment Q (Stone, IAEA, INDC(NDS)-0833, 2021)."], "caution": "Some of these results are doubtful; see the notes after them.", "structure": {"cell": {"a": 6.829, "c": 5.424}, "sites": [["La", "2a", 0, 0, 0], ["Ag", "4d", 0, 0.5, 0.25], ["Zn", "8h", 0.3129, 0.3129, 0]], "relaxed_in": "r²SCAN", "starting_structure": "a calculated one from the Alexandria database"}, "values": {"sites": {"La": {"Vzz_1e21_V_per_m2": -1.05, "asymmetry": 0.0, "Vzz_axis": "along c", "isotope": "139La", "quadrupole_coupling_size_MHz": 5.22, "highest_NQR_line_MHz": 1.12}, "Ag": {"Vzz_1e21_V_per_m2": -3.04, "asymmetry": 0.0}, "Zn": {"Vzz_1e21_V_per_m2": 2.48, "asymmetry": 0.9, "isotope": "67Zn", "quadrupole_coupling_size_MHz": 7.32, "highest_NQR_line_MHz": 1.97}}}, "ground_state": {"method": "r²SCAN", "program": "dft", "energy_above_hull_meV_per_atom": 34, "magnetic_order": "none"}, "notes_on_the_results": {"notes": ["At La, a coarser mesh of k-points changes the gradient by 6%.", "At Ag and Zn, a coarser mesh of k-points may change the gradient by up to a quarter, or by 0.04 × 10²¹ V/m² where it is small.", "Where the asymmetry is near 1, Vzz's sign and axis say little."]}, "run_times": {"this_property": ["r²SCAN single point with electric field gradients (7 atoms, 15×15×15 k-mesh): 14 s on 16 vCPUs (AMD EPYC).", "r²SCAN single point with electric field gradients (7 atoms, 1,536 k-points): 21 s on 4 vCPUs (AMD EPYC).", "Together these used 5.1 vCPU-minutes."]}}